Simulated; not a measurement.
{"material": "amorphous Ge₄₀Ga₂₅Se₃₅", "family": "infrared chalcogenide glasses", "design": {"base": "Se", "second": "Ge", "second_percent": 40, "third": "Ga", "third_percent": 25, "fourth": null, "fourth_percent": 0}, "nominal_atomic_percent": {"Ga": 25.0, "Ge": 40.0, "Se": 35.0}, "method": "One cell of this glass, which learned potentials quenched from the melt and DFT then relaxed. One cell's values scatter about the glass's. The melts were cooled under a load, which was chosen to bring six trial glasses near their measured densities. So fast a quench leaves more disorder than a real glass has, and the composition may really crystallise or unmix. VASP then calculated the cells in r²SCAN+rVV10 at one k-point, without spin. A cell counts as relaxed if no force is over 0.15 eV/Å. A learned potential proposes how the ions follow a strain or a field, and directions in which it slides are pinned. That can leave one cell's modulus a fifth too high. The moduli are Voigt's averages, an upper bound. Neighbours are counted within 0.4 Å of the sum of their covalent radii but not across four-membered rings, and their means are over the atoms. The mean bond length averages each kind of bond's median. The formation energy is from the elements' crystals and molecules, whose runs had their own cutoff and k-meshes, with no correction. The electrons' responses are plain r²SCAN's. The spectrum is of independent electrons on a finer mesh, with the empty bands raised by HSE06's shift. Tauc's line is fitted where α is 100,000 to 400,000 per cm. The index is at 1550 nm, from that spectrum alone. The index leaves out the defects' absorption, below the Tauc gap or under 0.25 eV in r²SCAN. A nearly gapless cell's index can be a fifth from the others'.", "check_against_measurements": {"summary": "Against measurements on chalcogenide films and glasses, this method's mean error, and its root-mean-square error in a change, were: density 3% low and 4% (32 cases, and 1 with no value); Young's modulus 14% low and 20% (32 cases); index 7% high and 11% (18 cases); dielectric constant κ 4% high and 24% (8 cases, and 2 with no value); Tauc gap 22% low and 29% (27 cases). Over amorphous materials of all sorts, they were 1% high and 2% for 50 bond lengths, and 1% high and 13% for 53 coordination numbers. Between like materials the Tauc gap did no better than predicting no change. There were too few cases to judge dielectric constant κ. No formation energy or thermal conductivity was compared.", "properties": {"density": {"bar": "met", "least_change_taken_as_resolved": "10%"}, "Young's modulus": {"bar": "missed, with an error in a change of 20%, against a bar of 13% and 44% for predicting no change", "least_change_taken_as_resolved": "22%"}, "refractive index": {"bar": "missed, with an error in a change of 11%, against a bar of 3.5% and 22% for predicting no change", "least_change_taken_as_resolved": "13%"}, "mean bond length": {"bar": "missed, with an error in a change of 2.7% among films, against a bar of 2% and 22% for predicting no change", "least_change_taken_as_resolved": "4%"}, "mean coordination number": {"bar": "missed, with an error in a change of 13% (15% among films), against a bar of 10% and 69% for predicting no change", "least_change_taken_as_resolved": "17%"}}, "failed": {"Tauc gap, between like materials": "an error in a change of 29%, against a bar of 9% and 24% for predicting no change"}}, "atoms_in_the_cell": {"Ga": 24, "Ge": 39, "Se": 34}, "density_g_per_cm3": 5.043, "youngs_modulus_gpa": 59.248, "mean_coordination": 3.546, "mean_bond_length_angstrom": 2.465, "formation_energy_ev_per_atom": -0.219, "static_dielectric_constant": 17.864, "refractive_index": 3.852, "tauc_gap_ev": 0.784, "bulk_modulus_gpa": 40.397, "shear_modulus_gpa": 23.594, "electronic_dielectric_constant": 12.485, "hse06_gap_between_levels_at_gamma_ev": 0.81, "failures": [], "structure_from_the_learned_potential": {"cubic_cell_side_angstrom": 13.364, "positions_angstrom": {"Ga": [[8.26, 4.455, 5.762], [9.722, 11.686, 1.691], [1.193, 6.643, 7.422], [10.587, 9.549, 10.298], [4.111, 9.598, 9.252], [12.907, 2.123, 11.596], [12.435, 13.186, 4.433], [7.519, 9.806, 7.697], [2.162, 2.187, 3.328], [12.986, 10.458, 6.897], [8.949, 13.038, 9.701], [4.118, 3.899, 6.487], [5.03, 4.303, 1.666], [10.216, 4.025, 13.317], [8.83, 5.222, 9.06], [5.648, 0.853, 2.937], [4.915, 12.848, 6.54], [0.028, 8.062, 4.234], [9.533, 7.757, 0.634], [0.269, 4.205, 4.916], [10.5, 5.391, 3.761], [0.487, 4.994, 12.338], [5.492, 6.438, 7.822], [4.98, 2.231, 9.992]], "Ge": [[1.389, 12.876, 0.664], [10.068, 0.206, 7.49], [12.731, 9.63, 13.155], [5.846, 10.699, 10.655], [3.649, 6.721, 12.181], [6.286, 10.766, 3.023], [1.936, 10.406, 6.102], [2.542, 11.247, 3.813], [0.556, 11.503, 10.561], [3.347, 11.466, 7.838], [12.314, 12.783, 6.841], [7.175, 1.91, 12.873], [6.455, 12.693, 4.615], [0.47, 11.914, 2.765], [4.876, 4.653, 10.999], [5.676, 0.238, 0.473], [9.654, 11.425, 11.421], [1.618, 9.874, 12.057], [10.499, 6.732, 7.831], [1.915, 12.961, 9.183], [0.37, 7.643, 9.489], [13.079, 13.129, 12.221], [11.324, 11.76, 13.198], [7.676, 8.826, 3.834], [2.547, 8.189, 10.545], [8.74, 12.638, 5.529], [7.329, 11.763, 1.064], [7.587, 10.437, 12.376], [4.098, 10.129, 2.081], [11.161, 8.027, 12.202], [4.598, 12.362, 11.875], [3.231, 0.848, 10.957], [12.282, 6.233, 11.023], [10.31, 4.699, 10.935], [12.705, 9.856, 9.202], [4.952, 8.001, 0.658], [3.102, 11.19, 0.078], [10.644, 2.666, 7.449], [3.201, 1.126, 0.126]], "Se": [[6.398, 4.255, 12.96], [9.79, 3.203, 4.414], [11.744, 8.93, 5.6], [12.845, 5.865, 3.234], [10.113, 13.186, 3.584], [8.203, 3.217, 7.795], [13.131, 2.15, 3.623], [9.797, 9.292, 2.515], [6.194, 3.088, 3.299], [2.185, 7.954, 5.484], [5.363, 8.758, 7.223], [0.251, 9.512, 2.167], [0.483, 0.992, 7.83], [2.705, 4.236, 4.56], [7.378, 1.713, 10.476], [10.919, 2.473, 10.185], [7.334, 8.066, 12.899], [2.777, 3.258, 1.208], [4.713, 1.847, 7.536], [8.844, 8.366, 9.066], [3.386, 0.291, 4.178], [5.948, 5.346, 5.717], [9.279, 1.86, 0.504], [3.298, 5.409, 8.233], [6.596, 6.113, 9.911], [1.894, 6.327, 0.36], [8.824, 10.179, 5.736], [12.56, 3.41, 0.36], [1.419, 3.39, 10.795], [13.02, 4.835, 7.052], [6.884, 11.906, 8.755], [9.335, 6.628, 5.573], [9.215, 5.576, 1.676], [5.126, 6.522, 2.49]]}}, "structure_relaxed_by_dft": {"cubic_cell_side_angstrom": 13.329, "positions_angstrom": {"Ga": [[8.143, 4.428, 5.723], [9.666, 11.715, 1.642], [1.164, 6.628, 7.331], [10.531, 9.605, 10.259], [4.084, 9.566, 9.191], [12.783, 2.047, 11.63], [12.366, 13.105, 4.38], [7.523, 9.821, 7.67], [2.145, 2.126, 3.318], [12.989, 10.395, 6.847], [9.461, 0.182, 9.852], [4.106, 3.871, 6.535], [5.067, 4.313, 1.764], [10.149, 3.984, 0.026], [8.768, 5.189, 8.979], [5.515, 0.778, 3.029], [5.217, 12.596, 6.871], [0.12, 7.976, 4.179], [9.498, 7.741, 0.625], [0.294, 4.139, 4.94], [10.544, 5.385, 3.799], [0.448, 4.941, 12.316], [5.434, 6.467, 7.819], [4.939, 2.367, 9.974]], "Ge": [[1.401, 12.826, 0.686], [10.067, 0.272, 7.346], [12.703, 9.52, 13.084], [5.796, 10.732, 10.554], [3.627, 6.731, 12.164], [6.319, 10.665, 3.06], [1.972, 10.387, 6.074], [2.564, 11.166, 3.789], [0.509, 11.481, 10.474], [3.299, 11.448, 7.858], [12.315, 12.726, 6.777], [7.085, 1.974, 12.91], [6.417, 12.574, 4.676], [0.461, 11.816, 2.757], [4.876, 4.707, 11.061], [5.577, 0.283, 0.525], [9.649, 11.526, 11.382], [1.611, 9.853, 11.932], [10.459, 6.743, 7.894], [1.868, 12.985, 9.135], [0.358, 7.549, 9.442], [13.04, 13.043, 12.207], [11.336, 11.659, 13.207], [7.719, 8.699, 3.833], [2.546, 8.136, 10.481], [8.72, 12.568, 5.483], [7.242, 11.749, 1.065], [7.509, 10.515, 12.28], [4.166, 10.193, 1.986], [11.09, 7.967, 12.1], [4.542, 12.397, 11.793], [3.171, 0.989, 10.885], [12.187, 6.102, 10.917], [10.138, 4.599, 10.942], [12.657, 9.767, 9.132], [4.913, 7.979, 0.687], [3.072, 11.154, 0.007], [10.585, 2.731, 6.992], [3.105, 1.173, 0.098]], "Se": [[6.432, 4.355, 13.011], [9.749, 3.152, 4.385], [11.776, 8.858, 5.485], [12.885, 5.781, 3.19], [10.059, 13.188, 3.544], [8.18, 3.142, 7.727], [13.086, 2.124, 3.609], [9.783, 9.311, 2.46], [6.214, 2.997, 3.338], [2.257, 7.901, 5.426], [5.371, 8.778, 7.149], [0.338, 9.432, 2.092], [0.521, 1.033, 7.689], [2.708, 4.157, 4.584], [7.26, 1.726, 10.546], [10.914, 2.394, 10.08], [7.26, 8.112, 12.892], [2.823, 3.271, 1.246], [4.604, 1.801, 7.585], [8.758, 8.391, 9.105], [3.311, 0.251, 4.231], [5.875, 5.352, 5.71], [9.214, 1.801, 0.539], [3.256, 5.424, 8.23], [6.544, 6.145, 9.913], [1.85, 6.324, 0.364], [8.862, 10.128, 5.709], [12.494, 3.341, 0.401], [1.382, 3.229, 10.756], [12.933, 4.815, 7.037], [7.001, 11.951, 8.723], [9.342, 6.535, 5.621], [9.207, 5.567, 1.74], [5.07, 6.55, 2.566]]}}, "run_times": ["melt and quench on a learned NEP in LAMMPS, and an anneal on PET-MAD-S 1.6, 6 runs (97 to 103 atoms): 1,288 to 1,417 s each on 4 vCPUs (AMD EPYC).", "r²SCAN+rVV10 relaxation in VASP, 6 runs (97 to 103 atoms): 234 to 1,193 s each on 16 vCPUs (AMD EPYC).", "r²SCAN response to a field in VASP, 4 runs (97 to 103 atoms): 1,047 to 2,219 s each on 16 vCPUs (AMD EPYC, Intel Xeon).", "r²SCAN+rVV10 force constants in VASP, 4 runs (97 to 103 atoms): 448 to 628 s each on 16 vCPUs (AMD EPYC, Intel Xeon).", "r²SCAN+rVV10 elastic constants in VASP, 6 runs (97 to 103 atoms): 528 to 1,800 s each on 16 vCPUs (AMD EPYC, Intel Xeon).", "HSE06 levels in VASP, 4 runs (97 to 103 atoms): 138 to 219 s each on 16 vCPUs (AMD EPYC, Intel Xeon).", "r²SCAN optical spectrum in VASP, 4 runs (97 to 103 atoms): 308 to 849 s each on 16 vCPUs (AMD EPYC, Intel Xeon)."]}